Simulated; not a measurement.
{"formula": "Co5RhPt2", "space_group": "I4mm", "property": "plasma frequency and Fermi velocity", "method": {"name": "r²SCAN", "program": "The DFT code and BoltzTraP2 26.3.1", "known_error": "In our tests on 28 metals, its plasma frequencies missed the measured ones by 13% in the median and were mostly too high, most of all in the magnets Fe and FeSn, at 1.7 and 2.6 times the measured."}, "notes": ["BoltzTraP2 interpolated the bands from 183 irreducible k-points. The sums over the Fermi surface are at 300 K, without spin–orbit coupling. The plasma frequency is Drude's, unscreened. All electrons are taken to have one mean free path λ, which isn't calculated. Correlations that make electrons heavier are left out.", "These are the figures of the magnetic order that is given, and can change much with that order.", "The remaining notes are on the crystal's structure and ground state.", "r²SCAN puts the magnetic metals Cr, Fe and Co too low in energy beside many of their compounds, so one that has been made can seem unstable, most of all where that element is among its competing phases.", "The magnetic orders were compared without spin–orbit coupling, which is strong on Rh, and can change which is lowest.", "r²SCAN can give a metal moments that are too large, or that the real one lacks, and can choose the wrong order."], "structure": {"cell": {"a": 5.392, "c": 6.955}, "sites": [["Co", "2a", 0, 0, 0], ["Co", "8c", 0.2225, 0.2225, 0.2753], ["Rh", "2a", 0, 0, 0.567], ["Pt", "4b", 0, 0.5, 0.0251]], "relaxed_in": "r²SCAN", "starting_structure": "a calculated one from the Alexandria database"}, "values": {"plasma_frequency_eV": 5.23, "rms_fermi_velocity_1e5_m_per_s": 5.05, "resistivity_times_mean_free_path_1e-16_ohm_m2": 12.3, "lowest_plasma_frequency_eV": 5.05, "highest_plasma_frequency_eV": 5.58, "resistivity_times_mean_free_path_along_best_axis_1e-16_ohm_m2": 11.2, "resistivity_times_mean_free_path_along_worst_axis_1e-16_ohm_m2": 12.9, "spin_polarisation_of_current_percent": 66}, "ground_state": {"method": "r²SCAN", "program": "dft", "energy_above_hull_meV_per_atom": 34, "magnetic_order": "ferromagnetic"}, "notes_on_the_results": {"notes": ["The plasma frequency is 5.05 eV in the ab plane and 5.58 along c, with a root mean square of 5.23.", "The resistivity times λ is 12.9 × 10⁻¹⁶ Ω m² in the ab plane and 11.2 along c, with a harmonic mean of 12.3.", "The mean plasma frequency is 4.76 eV for the majority spin and 2.16 eV for the minority spin, which add in squares. In these sums the two spins have 0.13 and 0.39 states per eV and atom, with root-mean-square velocities of 9.35 and 2.40 × 10⁵ m/s. With one relaxation time, the current's spin polarisation is 66%, in favour of the majority spin."]}, "run_times": {"this_property": ["r²SCAN single point with band energies, 3 runs (8 atoms, 10×10×10 k-mesh, spin-polarised): from 20 s (bands at 75 k-points) to 42 s (bands at 320 k-points) on 16 vCPUs (AMD EPYC), summing to 93 s.", "BoltzTraP2, band interpolation and Boltzmann transport, 2 runs (8 atoms, 15 bands): 25 s (75 irreducible k-points) and 31 s (183 irreducible k-points) on 4 vCPUs (AMD EPYC).", "Together these used 29 vCPU-minutes."]}}